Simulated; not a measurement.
{"formula": "C4H6BCrF5N2", "space_group": "C2/c", "property": "band gap", "method": {"name": "HSE06, without phonons or spin–orbit coupling", "program": "dft", "known_error": "In our tests on 44 magnetic insulators of 3d metals, HSE06 missed the measured gap, mostly an edge of absorption, by 0.7 eV on average, and was usually too wide."}, "notes": ["Excitations within a partly filled d shell can absorb light far below this gap.", "Coordinates of k are in the reciprocal axes of the conventional cell.", "The remaining notes are on the crystal's structure and ground state.", "r²SCAN+rVV10 can choose the wrong magnetic order, or give one to a crystal that really has none."], "structure": {"cell": {"a": 11.542, "b": 9.941, "c": 7.103, "beta": 91.32}, "sites": [["Cr", "4a", 0, 0, 0], ["B", "4e", 0, 0.3082, 0.25], ["C", "8f", 0.1668, 0.3239, 0.7541], ["C", "8f", 0.2423, 0.1089, 0.1421], ["N", "8f", 0.1666, 0.0581, 0.061], ["H", "8f", 0.0928, 0.3092, 0.8444], ["H", "8f", 0.141, 0.3844, 0.6323], ["H", "8f", 0.1985, 0.2261, 0.7082], ["F", "4e", 0, 0.9201, 0.25], ["F", "8f", 0.0503, 0.2247, 0.3918], ["F", "8f", 0.0865, 0.3867, 0.1732]], "relaxed_in": "r²SCAN+rVV10", "starting_structure": "a calculated one from the Open Quantum Materials Database"}, "values": {"band_gap_eV": 4.33, "gap_type": "indirect, but nearly direct", "valence_top_at": "zone-boundary point k = (1, 0, −0.5)", "conduction_bottom_at": "zone-boundary point k = (1, 0, 0)", "least_direct_gap_eV": 4.34, "least_direct_gap_at": "zone-boundary point k = (1, 0, 0)"}, "ground_state": {"method": "r²SCAN+rVV10", "program": "dft", "energy_above_hull_meV_per_atom": 231, "band_gap_eV": 2.02, "magnetic_order": "antiferromagnetic"}, "run_times": {"this_property": ["HSE06 single point with band energies (38 atoms, 3×3×3 k-mesh, bands at 7 k-points, spin-polarised): 77 s on 16 vCPUs (AMD EPYC)."]}}